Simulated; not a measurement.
{"formula": "Y3Fe2CoNi6", "space_group": "R-3m", "property": "relaxed structure and formation energy", "method": {"name": "r²SCAN", "program": "dft", "known_error": "On magnetic metals in our tests, it missed measured formation enthalpies by 0.08 eV per atom and volumes by 2% on average. Its competing phases and elements may have used any of our builds. Put on one zero, their energies agreed within 0.13 meV per atom in nine of ten, but about one magnetic run in fifty ended in another state."}, "notes": ["The hull is built from a list of measured and predicted phases of these elements, in the same method. Most of those were relaxed by a learned potential and then loosely by DFT, which in a few left the potential's cell as it was.", "In our tests the cohesive energies of 22 transition metals missed by 0.4 eV per atom on average, and a compound carries its elements' errors in proportion.", "The states at the Fermi level are averaged over about 0.1 eV.", "A label such as Y1 counts that element's sites, in the structure's order.", "Our list of phases has no other structure of this formula, so none was compared.", "r²SCAN puts the magnetic metals Cr, Fe and Co too low in energy beside many of their compounds, so one that has been made can seem unstable, most of all where that element is among its competing phases. In our tests, the formation energies of CoSb, Co₂P, Zr₂Co, HfCo₂, FeGe, FeSi and Cr₃Si lay about 0.1 to 0.2 eV per atom above measured ones, but those of Pt's alloys with Cr or Fe (CrPt₃, FePt, FePt₃ and Fe₃Pt) lay about as far below.", "r²SCAN can give a metal moments that are too large, or that the real one lacks, and can choose the wrong order."], "values": {"formation_energy_eV_per_atom": -0.252, "energy_above_hull_meV_per_atom": 67, "cohesive_energy_eV_per_atom": 4.78, "band_gap_eV": 0.0, "states_at_fermi_level_per_eV_per_atom": 0.58, "unenhanced_sommerfeld_coefficient_mJ_per_K2_per_mol_of_atoms": 1.36, "density_g_per_cm3": 7.47, "volume_Å3_per_atom": 14.62, "magnetic_order": "ferromagnetic", "kind_of_order_is_decided_in_this_method": true, "net_moment_μB_per_formula_unit": 8.02, "dimensions_of_bonding": 3, "is_polar": false, "nearest_neighbours_Å": {"Fe–Ni": 2.42, "Co–Ni": 2.52, "Y–Ni": 2.87, "Y–Fe": 2.91}, "neighbours": {"Y1": "6 Fe at 2.91 Å, 12 Ni at 3.18 Å and 2 Y at 3.33 Å", "Y2": "9 Ni (6 at 2.87 and 3 at 3.09 Å), 3 Co at 2.98 Å and 4 Y (3 at 3.20 and 1 at 3.33 Å)", "Fe": "6 Ni (3 at 2.42 and 3 at 2.44 Å), 3 Y at 2.91 Å and 3 Fe at 2.91 Å", "Co": "6 Ni at 2.52 Å and 6 Y at 2.98 Å [icosahedron]", "Ni": "2 Fe at 2.42 and 2.44 Å, 4 Ni (2 at 2.51 and 2 at 2.53 Å), 1 Co at 2.52 Å and 5 Y (2 at 2.87, 1 at 3.09 and 2 at 3.18 Å) [icosahedron]"}, "lowest_mixture_of_other_formulas": [{"formula": "Y15Ni32", "space_group": "F-43m", "share_of_atoms": 0.691, "formation_energy_eV_per_atom": -0.371, "structure_is_from": "the Materials Project"}, {"formula": "Fe5Co3", "space_group": "Im-3m", "share_of_atoms": 0.133, "formation_energy_eV_per_atom": -0.182, "structure_is_from": "the Materials Project"}, {"formula": "Fe5Co2", "space_group": "R-3m", "share_of_atoms": 0.117, "formation_energy_eV_per_atom": -0.146, "structure_is_from": "Alexandria"}, {"formula": "YNi", "space_group": "Pnma", "share_of_atoms": 0.059, "formation_energy_eV_per_atom": -0.374, "structure_is_from": "the Materials Project"}], "energy_above_that_mixture_meV_per_atom": 67}, "structure": {"cell": {"a": 5.032, "c": 24.006}, "sites": [["Y", "3a", 0, 0, 0], ["Y", "6c", 0, 0, 0.1388], ["Fe", "6c", 0, 0, 0.3326], ["Co", "3b", 0, 0, 0.5], ["Ni", "18h", 0.166, 0.834, 0.4143]], "relaxed_in": "r²SCAN", "before_relaxation": {"source": "a calculated one from the Open Quantum Materials Database", "space_group": "R-3m", "cell": {"a": 5.006, "c": 24.259}, "sites": [["Y", "3a", 0, 0, 0], ["Y", "6c", 0, 0, 0.1397], ["Fe", "6c", 0, 0, 0.3324], ["Co", "3b", 0, 0, 0.5], ["Ni", "18h", 0.1653, 0.8347, 0.4145]]}}, "notes_on_the_results": {"notes": ["A learned potential took the first steps in at least one of the crystal's relaxations, and DFT finished the one that gave this structure. No distortion of lower symmetry was looked for, except any that an order of spins or orbitals brings, so the crystal may be unstable against one.", "The formation energy is relative to hcp Y (ferromagnetic in r²SCAN, unlike the real metal; the moments lower that metal by about 40 meV per Y atom), ferromagnetic bcc Fe, ferromagnetic fcc Co (lower in r²SCAN than its usual form) and ferromagnetic fcc Ni.", "The search for the ground state also went on from the structure and moments of another calculation of this crystal, which had ended lower than its usual starts, and whose times aren't counted here."]}, "run_times": {"relaxation_and_ground_state": ["The learned potential PET-OMat, first guess at the structure, which DFT may not use (12 atoms): 8 s on 4 vCPUs (AMD EPYC).", "r²SCAN single point, 7 runs (12 atoms): from 15 s (196 k-points, light settings) to 57 s (196 k-points, spin-polarised, light settings) on 4 vCPUs (Intel Xeon), summing to 3.7 min.", "r²SCAN single point, 10 runs (spin-polarised): from 15 s to 70 s (both of those: 24 atoms, 128 k-points, light settings) on 16 vCPUs, summing to 5.1 min.", "r²SCAN relaxation, 3 runs (spin-polarised, 5 steps): from 12 s (12 atoms, 256 k-points) to 2.2 min (24 atoms, 120 k-points) on 16 vCPUs, summing to 3.5 min.", "r²SCAN single point, 3 runs (spin-polarised): from 70 s (12 atoms, 500 k-points) to 2.5 min (24 atoms, 256 k-points) on 4 vCPUs (Intel Xeon), summing to 5.0 min.", "r²SCAN relaxation, 2 runs (spin-polarised, 5 steps): 76 s (12 atoms, 256 k-points) and 6.2 min (24 atoms, 128 k-points) on 4 vCPUs (Intel Xeon).", "r²SCAN single point with band energies (12 atoms, 500 k-points, bands at 150 k-points, spin-polarised): 1.9 min on 4 vCPUs (Intel Xeon).", "Together these used 3.5 vCPU-hours."]}}